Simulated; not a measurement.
{"formula": "Au2Zn2Sb", "space_group": "I4/mmm", "property": "relaxed structure and formation energy", "method": {"name": "r²SCAN", "program": "our DFT code", "known_error": "On compounds other than oxides and halides in our tests, it missed measured formation enthalpies by 0.06 eV per atom and volumes by 1.6% on average. Its competing phases and elements may have used any of our builds. Put on one zero, their energies agreed within 0.13 meV per atom in nine of ten, but about one magnetic run in fifty ended in another state."}, "notes": ["A learned potential took the relaxation's first steps, and DFT finished it. No distortion of lower symmetry was looked for, except any that an order of spins or orbitals brings, so the crystal may be unstable against one.", "The values with spin–orbit coupling rest on a further run, with no atom moved. All the others leave it out. In our tests on six compounds, our DFT code and VASP differed by 0.01 eV per atom on average in the coupling's effect on the formation energy.", "The hull is built from a list of measured and predicted phases of these elements, in the same method. Most of those were relaxed by a learned potential and then loosely by DFT, which in a few left the potential's cell as it was.", "In our tests the cohesive energies of 22 transition metals missed by 0.4 eV per atom on average, and a compound carries its elements' errors in proportion.", "The states at the Fermi level are averaged over about 0.1 eV.", "The formation energy is relative to fcc Au, hcp Zn and rhombohedral Sb.", "Our list of phases has no other structure of this formula, so none was compared."], "values": {"formation_energy_eV_per_atom": -0.082, "energy_above_hull_meV_per_atom": 104, "cohesive_energy_eV_per_atom": 2.55, "band_gap_eV": 0.0, "states_at_fermi_level_per_eV_per_atom": 0.35, "unenhanced_sommerfeld_coefficient_mJ_per_K2_per_mol_of_atoms": 0.83, "density_g_per_cm3": 11.42, "volume_Å3_per_atom": 18.79, "magnetic_order": "none", "formation_energy_with_spin_orbit_eV_per_atom": -0.092, "band_gap_with_spin_orbit_eV": 0.0, "states_at_fermi_level_with_spin_orbit_per_eV_per_atom": 0.33, "dimensions_of_bonding": 3, "is_polar": false, "nearest_neighbours_Å": {"Au–Zn": 2.62, "Au–Sb": 3.05}, "neighbours": {"Au": "4 Zn at 2.62 Å, 1 Au at 2.84 Å and 4 Sb at 3.05 Å", "Zn": "4 Au at 2.62 Å and 4 Zn at 2.70 Å", "Sb": "8 Au at 3.05 Å [distorted cube]"}, "shortest_distances_of_other_pairs_Å": {"Zn–Sb": 3.74, "Sb–Sb": 3.82}, "lowest_mixture_of_other_formulas": [{"formula": "AuZn", "space_group": "P2_13", "share_of_atoms": 0.7, "formation_energy_eV_per_atom": -0.232, "structure_is_by_analogy": true}, {"formula": "AuSb2", "space_group": "Pa-3", "share_of_atoms": 0.15, "formation_energy_eV_per_atom": -0.059, "structure_is_from": "the Materials Project"}, {"formula": "ZnSb2", "space_group": "P2_1/c", "share_of_atoms": 0.15, "formation_energy_eV_per_atom": -0.097, "structure_is_by_analogy": true}], "energy_above_that_mixture_meV_per_atom": 104}, "structure": {"cell": {"a": 3.822, "c": 12.862}, "sites": [["Au", "4e", 0, 0, 0.3895], ["Zn", "4d", 0, 0.5, 0.25], ["Sb", "2a", 0, 0, 0]], "relaxed_in": "r²SCAN", "before_relaxation": {"source": "a calculated one from the Alexandria database", "space_group": "I4/mmm", "cell": {"a": 3.828, "c": 13.216}, "sites": [["Au", "4e", 0, 0, 0.3904], ["Zn", "4d", 0, 0.5, 0.25], ["Sb", "2a", 0, 0, 0]]}}, "notes_on_the_results": {"notes": ["The AuZn in the mixture lies 10 meV per atom below a measured form, which is in space group Pm-3m (COD 1510322).", "No lower state came from starting with parallel or opposed spins."]}, "run_times": {"relaxation_and_ground_state": ["The learned potential PET-MAD, first guess at the structure, which DFT may not use (5 atoms): 18 s on 4 vCPUs (AMD EPYC).", "Our DFT code, r²SCAN single point, 10 runs: from 6 s (5 atoms, 400 k-points, light settings) to 16 s (10 atoms, 196 k-points, spin-polarised, light settings) on 4 vCPUs (AMD EPYC), summing to 94 s.", "Our DFT code, r²SCAN single point (10 atoms, 288 k-points, spin-polarised, light settings): 12 s on 16 vCPUs (AMD EPYC).", "Our DFT code, r²SCAN relaxation (5 atoms, 400 k-points, 6 steps): 12 s on 4 vCPUs (AMD EPYC).", "Our DFT code, r²SCAN single point with band energies (5 atoms, 512 k-points, bands at 210 k-points): 17 s on 4 vCPUs (AMD EPYC).", "Our DFT code, r²SCAN single point with density of states (5 atoms, 243 k-points, 1,944-point k-mesh for the density of states): 13 s on 4 vCPUs (AMD EPYC).", "Our DFT code, r²SCAN+SOC single point with density of states (5 atoms, 243 k-points, 1,944-point k-mesh for the density of states): 12 s on 16 vCPUs (AMD EPYC).", "Together these used 17 vCPU-minutes."]}}